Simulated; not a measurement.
{"formula": "PuTiO5", "space_group": "C2/m", "property": "orbital make-up of the electronic states", "method": {"name": "r²SCAN+U (U = 1 eV on Pu and 1.4 eV on Ti), with Löwdin's projections of the states", "program": "dft", "known_error": "We haven't tested it with a U on an f shell, and without a U another choice of orbitals often changes a share by 10 to 60% of itself, and typically moves a centre by 0.1 eV, or by 0.3 for an early metal's d and 0.7 for a metal's p."}, "notes": ["The DFT code projects the states on free atoms' orbitals, made orthogonal by Löwdin's method, and our own script averages over energy, so counts and shares are approximate.", "A shell's centre is the mean energy of the middle 80% of its filled states, over all its element's atoms, and its marks are the means around their 10% and 90% points. Its count includes its share of the bonds, so a formally empty shell has one too.", "What a shell has below the lowest energy that is counted, as in the 2s bands of N, O and F, is left out, so its count can be short.", "Energies are from the valence-band top, and states are counted down to −12 eV. A shell may have gaps between its marks, so its centre is a mean and needn't be a level. Weight in a distant band can pull a mark far out, and the centre too.", "The U lowers the filled states of the shell that it acts on and raises the empty ones, so these figures depend on its size.", "In reality the 5f states of Pu are much changed by spin–orbit coupling and by correlation, which are left out, so their figures are only a rough guide.", "The shares of the highest filled and the lowest empty state are means over any states that are degenerate with them. Those within 0.3 eV can differ, since a flatter band nearby can outweigh that state.", "The rest of the states lies in shells that aren't named, such as most elements' outer s, or in no orbital, as between the atoms. Most metals' empty p shells aren't projected on, so their neighbours' counts and shares take in part of that weight.", "The d shell of Pu is wide enough to take in part of the neighbours' states, so its weight in the filled states can be too high.", "The remaining notes are on the crystal's structure and ground state.", "r²SCAN+U can choose the wrong magnetic order, or give one to a crystal that really has none."], "caution": "The crystal's structure or ground state is in some doubt; see the notes after the results.", "values": {"filled_shells": {"Pu 6d": {"electrons_per_atom": 1.5, "centre_eV": -3.7, "lower_mark_eV": -4.8, "upper_mark_eV": -2.1}, "Pu 5f": {"electrons_per_atom": 4.7, "centre_eV": -2.05, "lower_mark_eV": -3.6, "upper_mark_eV": -0.5}, "Ti 3d": {"electrons_per_atom": 1.9, "centre_eV": -3.05, "lower_mark_eV": -4.6, "upper_mark_eV": -1.1}, "O 2p": {"electrons_per_atom": 4.6, "centre_eV": -2.53, "lower_mark_eV": -4.5, "upper_mark_eV": -0.6}}, "shares_within_0.3_eV_of_the_valence_band_top_percent": {"O 2p": 71, "Pu 5f": 24, "Ti 3d": 1, "the rest": 3}, "shares_within_0.3_eV_of_the_conduction_band_bottom_percent": {"Pu 5f": 84, "O 2p": 11, "Ti 3d": 3, "the rest": 2}, "shares_of_the_highest_filled_state_percent": {"O 2p": 86, "Pu 5f": 9, "the rest": 4}, "shares_of_the_lowest_empty_state_percent": {"Pu 5f": 87, "O 2p": 8, "Ti 3d": 3, "Pu 6d": 1, "the rest": 2}}, "structure": {"cell": {"a": 9.949, "b": 3.717, "c": 6.291, "beta": 129.17}, "sites": [["Pu", "2a", 0, 0, 0], ["Ti", "2d", 0, 0.5, 0.5], ["O", "2c", 0, 0, 0.5], ["O", "4i", 0.2314, 0, 0.2853], ["O", "4i", 0.4619, 0, 0.1597]], "relaxed_in": "r²SCAN+U (U = 1 eV on Pu and 1.4 eV on Ti)", "starting_structure": "a calculated one from the Alexandria database"}, "ground_state": {"method": "r²SCAN+U", "program": "dft", "energy_above_hull_meV_per_atom": 147, "magnetic_order": "antiferromagnetic"}, "notes_on_the_results": {"notes": ["The remaining notes are on the crystal's structure and ground state.", "The crystal's relaxation began in space group Immm with 7 atoms in the primitive cell, and didn't keep that symmetry.", "The ground state's moments on plutonium are the spins alone, without the orbital moments that spin–orbit coupling brings. The real moments on plutonium, and their order, may be quite different, or they may vanish.", "The electrons with a U may settle in several states, and this is the lowest that a search found in this cell. An order of f orbitals can distort a crystal far more here than it really does."]}, "run_times": {"this_property": ["r²SCAN+U single point with density of states (14 atoms, 147 k-points, 1,536-point k-mesh for the density of states, spin-polarised): 2.0 min on 16 vCPUs (Intel Xeon)."]}}